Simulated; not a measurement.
{"film": "amorphous Ga–Zn oxide (Ga:Zn = 1:2)", "defect": "one added H", "method": "Plane-wave PAW DFT in VASP 6.6.1, with the potentials In_d, Ga_d_GW, Zn, O and H, at 450 eV, in a periodic amorphous cell of about 72 metal atoms, made self-consistent at the one k-point (¼, ¼, ¼). Each run begins with a rough one in PBEsol, which in a charged cell gives a BRMIX warning, as it starts from neutral atoms. Every run is a single point at a structure that r²SCAN relaxed in our DFT code, in a cell that a learned potential had quenched. A defect's structure is a minimum from a search about one site. It needn't be the lowest there, nor its charge the stable one. The cell has one defect for about 100 O, and a uniform background cancels any charge. Its O are matched to the perfect film's by the least movement, which also names any vacant site, and a distance from the defect is from the nearest of that site and its H. r²SCAN and LAK are meta-GGAs, and HSE06 is a screened hybrid. A quadrupole coupling, as NMR sees it, is C_Q = eQV_zz/h, where V_zz is the largest principal value in size of the electric field gradient at the nucleus, with the atoms at rest and no spin. η is that tensor's asymmetry, from 0 to 1, and near 1 the sign of C_Q means little. Q is 2.85783 for ²H, −25.58 for ¹⁷O, 772 for ¹¹⁵In, 107 for ⁷¹Ga and 122 for ⁶⁷Zn, in mb (Pyykkö, Mol. Phys. 116, 1328, 2018), the last good to 8%. The cores are frozen, so their polarisation is left out. The atoms described are any H, any hydroxyl's O, the nearest metal to any H on metal and, where electrons are trapped, the nearby metal or pair of metals whose spheres gain most s electrons in r²SCAN. Beside an H, those must also match the metals that hold the electrons in our DFT code. If that leaves no O or no metal, the most changed one is added, which is that within 4 Å whose 1s level the defect moves most, up or down. In, Ga and Zn count as bonded to O within 2.65, 2.35 and 2.5 Å, and to H within 2.45, 2.2 and 2.25, and H to O within 1.3.", "film's_making": "The film is modelled by 7 cubic, periodic and stoichiometric cells of 156 atoms, with no surface and no hydrogen of their own. A learned potential cooled each from a melt, at 30 K/ps from 1,900 to 700 K, at no pressure. Most compositions were cooled more slowly, but those like this one then tend to crystallise. 1 more of this film's cells was dropped for beginning to crystallise. r²SCAN relaxed the cells to zero pressure, though a cube keeps a shear stress of about 1 GPa, and aged them: it put a vacancy (neutral, and +2) or a proton at each O, or a hydride beside each metal atom, relaxed, undid that and relaxed again, and kept any form that was over 0.04 eV lower with no O–O or metal–metal bond. A wider search can still find lower ones. A sputtered or ALD film isn't made so, and its structure may differ.", "known_errors": "Against PySCF's r²SCAN with all electrons in 11 small molecules, the gradients at In, Ga and Zn were on average 10 to 12% too small with the usual potentials, and 2 to 4% with semicore ones, which free the next s and p shells. With either they were about 4% too small at O, and 3% too large at H. In four cells of amorphous InGaZnO₄, semicore potentials raised In's by 10%, Ga's by 9% and Zn's by 4%. No value here is corrected for that. In five defects' cells with the usual potentials, a cutoff of 600 eV or four k-points moved an element's in r²SCAN by under 1% on average. No larger cell was tried, and no second code has repeated a film.", "lab_check": "Against seven measured couplings of Zn, Ga and O in crystalline oxides and hydroxides, r²SCAN's median miss was 20%, which misses our bar of 15%, LAK's 20% and HSE06's 18%. r²SCAN's were 20 to 26% too small at three Ga, 43% at the one Zn, and up to 17% too large at three O. With semicore potentials, which we tried afterwards, its median miss was 18%. We found none at In or H, or in a film.", "series": "Quadrupole couplings: added H atoms in amorphous Ga–Zn oxide (Ga:Zn = 1:2)", "cell": {"name": "cell 4, site 120, from a search of the whole cell", "atoms_with_no_defect": "Ga24 Zn48 O84", "side_Å": 12.56, "film's_density_g/cm³": 5.14}, "charge": "−1", "hydrogen_is": "a hydroxyl", "atoms_within_4_Å_of_the_defect_or_described_below,_by_their_numbers_in_this_cell,_xyz_in_Å": "H 156: 0.00 0.00 0.00; O 149: -0.55 0.81 0.34; O 137: 0.77 -1.09 -0.46; Zn 59: 1.02 1.67 1.04; Zn 64: -2.32 -0.26 0.63; Zn 69: -0.33 -1.06 -2.16; Zn 26: -0.36 -2.50 0.32; Zn 28: -1.51 1.75 -1.15; Ga 17: 2.54 -0.71 -0.32; O 103: -1.81 -1.82 -0.86; O 76: 2.78 0.99 0.48; O 111: -1.13 0.66 -2.70; O 120: 0.01 -2.06 2.22; O 78: -1.96 -0.04 2.71; O 131: 1.52 0.76 2.99; O 122: -3.24 1.08 -0.47; Zn 44: 0.08 -0.54 3.41; O 96: 3.17 -1.67 1.13; O 110: 1.01 -2.20 -2.89; Zn 45: 3.21 0.09 2.30; O 135: -1.51 3.59 -0.71; O 72: 0.94 3.31 1.97; Ga 14: 2.44 -5.04 1.13; Zn 29: 1.81 -2.92 2.07", "about_this_form": ["Unlike most, this form came from a search of the whole cell, and its H lies within 3.5 Å of the site.", "Its H is bonded as at charge +1, and metals nearby trap the two further electrons. Except in Ga-rich films with no In, such forms nearly always lie over their site's form at +1 in HSE06, even with the Fermi level at the conduction edge.", "The film doesn't go back once this defect is undone, so its changes include a lasting rearrangement."], "nuclei": [{"nucleus": "²H of atom 156", "is": "a hydroxyl's H", "neighbours_(and_how_many_O_each_metal_has)": "nearest O at 1.038 and 1.42 Å; its O has Zn at 1.92 Å (4 O), Zn at 2.01 Å (4 O), Zn at 2.09 Å (5 O)", "C_Q_MHz": {"r²SCAN": 0.119, "LAK": 0.112, "HSE06": 0.118}, "η": {"r²SCAN": 0.18, "LAK": 0.2, "HSE06": 0.18}}, {"nucleus": "¹⁷O of atom 149", "is": "a hydroxyl's O", "neighbours_(and_how_many_O_each_metal_has)": "Zn at 1.92 Å (4 O), Zn at 2.01 Å (4 O), Zn at 2.09 Å (5 O); H at 1.038 Å", "from_the_defect_Å": 1.04, "in_the_perfect_film": "Zn at 1.87 Å (4 O), Zn at 1.96 Å (4 O), Zn at 2.03 Å (4 O), Zn at 2.06 Å (4 O)", "moved_from_there_Å": 0.56, "in_the_perfect_film_in_r²SCAN": {"C_Q_MHz": -2.73, "η": 0.4}, "C_Q_MHz": {"r²SCAN": 3.42, "LAK": 3.43, "HSE06": 3.49}, "η": {"r²SCAN": 0.16, "LAK": 0.35, "HSE06": 0.15}}, {"nucleus": "⁷¹Ga of atom 14", "is": "a metal with a share of the trapped electrons", "neighbours": "O at 1.89, 1.96 and 1.97 Å; nearest metal Zn at 2.41 Å", "from_the_defect_Å": 5.71, "in_the_perfect_film": "O at 1.86, 1.87, 1.87 and 1.92 Å; nearest metal Zn at 2.83 Å", "moved_from_there_Å": 0.34, "s_electrons_gained_in_r²SCAN": 0.14, "in_the_perfect_film_in_r²SCAN": {"C_Q_MHz": 22.8, "η": 0.48}, "C_Q_MHz": {"r²SCAN": -29.0, "LAK": -30.4, "HSE06": -30.4}, "η": {"r²SCAN": 0.51, "LAK": 0.49, "HSE06": 0.5}}, {"nucleus": "⁶⁷Zn of atom 29", "is": "a metal with a share of the trapped electrons", "neighbours": "O at 1.95, 2.00 and 2.07 Å; nearest metal Ga at 2.41 Å", "from_the_defect_Å": 4.01, "in_the_perfect_film": "O at 1.99, 2.00, 2.00, 2.12 and 2.23 Å; nearest metal Ga at 2.83 Å", "moved_from_there_Å": 0.1, "s_electrons_gained_in_r²SCAN": 0.11, "in_the_perfect_film_in_r²SCAN": {"C_Q_MHz": 16.2, "η": 0.34}, "C_Q_MHz": {"r²SCAN": -17.8, "LAK": -18.6, "HSE06": -19.2}, "η": {"r²SCAN": 0.31, "LAK": 0.3, "HSE06": 0.28}}], "other_atoms_within_4_Å": {"columns": "the atom (and its neighbours), its distance from the defect in Å, C_Q in MHz in the perfect film in r²SCAN, the same here in r²SCAN, LAK and HSE06, and η here in r²SCAN", "rows": ["O 137 (GaZn2, was GaZn3) 1.42 5.29 -3.78 -3.52 -3.94 0.90", "Zn 59 (4 O) 2.21 28.6 32.2 32.9 32.7 0.32", "Zn 64 (5 O, was 4 O) 2.42 -22.8 16.3 16.7 16.4 0.63", "Zn 69 (4 O) 2.43 15.6 24.4 24.8 -25.1 0.96", "Zn 26 (4 O) 2.54 -21.4 36.1 36.8 36.6 0.24", "Zn 28 (4 O) 2.58 -22.4 -18.5 -18.7 -19.6 0.51", "Ga 17 (4 O) 2.66 -17.9 15.4 15.4 16.0 0.44", "O 103 (GaZn3, was GaZn2) 2.70 4.81 -3.12 -2.93 -3.28 0.64", "O 76 (GaZn3) 2.99 -2.79 -2.18 -2.01 -2.29 0.49", "O 111 (Zn4) 3.00 -1.51 -1.73 -1.73 -1.73 0.61", "O 120 (Zn4) 3.03 2.20 1.94 1.88 1.98 0.98", "O 78 (GaZn3) 3.34 -2.46 -2.50 -2.38 -2.64 0.43", "O 131 (GaZn3) 3.44 3.20 3.07 2.88 3.16 0.77", "O 122 (GaZn2, was GaZn3) 3.45 -2.72 3.94 3.62 4.15 0.96", "Zn 44 (4 O) 3.45 19.8 23.7 24.2 24.2 0.76", "O 96 (GaZn3) 3.76 2.58 2.59 2.48 2.69 0.39", "O 110 (GaZn2, was Ga2Zn) 3.77 5.36 -4.14 -3.98 -4.27 0.90", "Zn 45 (4 O) 3.96 25.0 27.0 27.5 27.5 0.85", "O 135 (GaZn2) 3.96 3.21 4.17 3.89 4.32 0.56", "O 72 (GaZn3) 3.96 -1.94 2.27 2.16 2.37 0.73"]}, "run_times": ["r²SCAN ground state, with core levels and field gradients, in VASP, 2 runs (156 to 157 atoms): 475 to 521 s each on 16 vCPUs (AMD EPYC, Intel Xeon).", "LAK ground state, with core levels and field gradients, in VASP (157 atoms): 557 s on 16 vCPUs (AMD EPYC).", "HSE06 ground state, with core levels and field gradients, in VASP (157 atoms): 3,469 s on 16 vCPUs (AMD EPYC)."]}